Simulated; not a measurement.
{"formula": "Sr2GaGeTe5", "space_group": "Cmc2_1", "property": "electric field gradients and quadrupole couplings", "method": {"name": "r²SCAN+rVV10", "program": "dft", "known_error": "In our tests on 74 crystals, 83 quadrupole couplings of various elements lay typically 10% from the measured ones, and within 25% four times in five, though small ones can be far off."}, "notes": ["The gradients are for atoms at rest. Vzz is the tensor's principal value of largest size. A coupling is the size of eQVzz/h, for the isotope's tabulated quadrupole moment Q (Stone, IAEA, INDC(NDS)-0833, 2021). A site's number counts its element's sites in the structure's order.", "Spin–orbit coupling is left out, which can move the gradients at and beside Te. In our tests it moved some heavy elements' by next to nothing, and Bi's in Bi₂Se₃ by over half."], "caution": "Some of these results are doubtful; see the notes after them.", "structure": {"cell": {"a": 4.278, "b": 20.186, "c": 13.172}, "sites": [["Sr", "4a", 0, 0.11, 0], ["Sr", "4a", 0, 0.1234, 0.3777], ["Ga", "4a", 0, 0.4293, 0.2338], ["Ge", "4a", 0, 0.2264, 0.6556], ["Te", "4a", 0, 0.049, 0.6205], ["Te", "4a", 0, 0.2759, 0.0089], ["Te", "4a", 0, 0.3065, 0.3119], ["Te", "4a", 0, 0.3576, 0.6854], ["Te", "4a", 0, 0.4978, 0.4]], "relaxed_in": "r²SCAN+rVV10", "starting_structure": "a calculated one from the Alexandria database"}, "values": {"sites": {"Sr1": {"Vzz_1e21_V_per_m2": -2.95, "asymmetry": 0.98, "isotope": "87Sr", "quadrupole_coupling_size_MHz": 21.7, "highest_NQR_line_MHz": 3.33}, "Sr2": {"Vzz_1e21_V_per_m2": 1.87, "asymmetry": 0.53, "isotope": "87Sr", "quadrupole_coupling_size_MHz": 13.8, "highest_NQR_line_MHz": 2.24}, "Ga": {"Vzz_1e21_V_per_m2": 2.57, "asymmetry": 0.68, "Vzz_axis": "towards a neighbouring Te", "isotope": "69Ga", "quadrupole_coupling_size_MHz": 10.6, "highest_NQR_line_MHz": 5.71}, "Ge": {"Vzz_1e21_V_per_m2": -5.34, "asymmetry": 0.22, "isotope": "73Ge", "quadrupole_coupling_size_MHz": 25.3, "highest_NQR_line_MHz": 4.2}, "Te1": {"Vzz_1e21_V_per_m2": -36.3, "asymmetry": 0.66}, "Te2": {"Vzz_1e21_V_per_m2": -34.4, "asymmetry": 0.17}, "Te3": {"Vzz_1e21_V_per_m2": -17.0, "asymmetry": 0.23}, "Te4": {"Vzz_1e21_V_per_m2": 40.9, "asymmetry": 0.29}, "Te5": {"Vzz_1e21_V_per_m2": 33.7, "asymmetry": 0.17}}}, "ground_state": {"method": "r²SCAN+rVV10", "program": "dft", "energy_above_hull_meV_per_atom": 61, "magnetic_order": "none"}, "notes_on_the_results": {"notes": ["By Löwdin's projections, Ga's p orbital along the axis of Vzz holds 0.61 electrons, and the two across it 0.65 each on average. These counts move charge from anions to cations, so they compare only between sites with like neighbours, and to about 0.03 electron. In our tests an imbalance of under 0.2 electron followed the gradient poorly.", "At Sr1, Sr2, Ge, Te1, Te2, Te3, Te4 and Te5, a coarser mesh of k-points may change the gradient by up to a quarter, or by 0.04 × 10²¹ V/m² where it is small.", "Where the asymmetry is near 1, Vzz's sign and axis say little."]}, "run_times": {"this_property": ["r²SCAN+rVV10 single point with electric field gradients, 2 runs (18 atoms): 45 s (160 k-points) and 62 s (432 k-points) on 16 vCPUs (Intel Xeon).", "r²SCAN+rVV10 single point (18 atoms, 160 k-points): 70 s on 16 vCPUs (Intel Xeon).", "Together these used 47 vCPU-minutes."]}}